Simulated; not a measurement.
{"formula": "LiSrC3O3N3", "space_group": "C2/c", "property": "Bader charges", "method": {"name": "r²SCAN, with Bader's analysis of the density", "program": "our DFT code", "known_error": "In our tests on over 100 crystals, our DFT code's and VASP's mean charges of an element differed by 0.01 e in the median, and by about 0.3 e at most, in perchlorates, where our DFT code's match a calculation with all the electrons."}, "notes": ["A Bader charge is not an oxidation state: in a salt it's usually smaller, and in an alloy it also counts how the atoms share the space.", "Our own script averages the atoms' charges, and gives any maximum of the density on a bond between two like atoms of a non-metal or metalloid to those atoms.", "The remaining notes are on the crystal's structure and ground state.", "The gap in r²SCAN is typically 20 to 30% too narrow, by our tests."], "structure": {"cell": {"a": 11.679, "b": 6.806, "c": 12.407, "beta": 102.87}, "sites": [["Li", "8f", 0.1471, 0.132, 0.0729], ["Sr", "8f", 0.1691, 0.1026, 0.3439], ["C", "8f", 0.0203, 0.2126, 0.6273], ["C", "8f", 0.0786, 0.4669, 0.1518], ["C", "8f", 0.1162, 0.4617, 0.9148], ["O", "8f", 0.042, 0.0277, 0.6392], ["O", "8f", 0.164, 0.3435, 0.1784], ["O", "8f", 0.2221, 0.4758, 0.4471], ["N", "8f", 0.0324, 0.4012, 0.381], ["N", "8f", 0.093, 0.2659, 0.915], ["N", "8f", 0.1082, 0.3414, 0.6582]], "relaxed_in": "r²SCAN", "starting_structure": "a measured one from the Crystallography Open Database"}, "values": {"mean_charges_e": {"Li": 0.9, "Sr": 1.69, "C": 1.85, "O": -1.35, "N": -1.36}, "mean_basin_volumes_Å3": {"Li": 3.1, "Sr": 17.3, "C": 4.0, "O": 15.4, "N": 13.8}}, "ground_state": {"method": "r²SCAN", "program": "our DFT code", "energy_above_hull_meV_per_atom": 0, "magnetic_order": "none"}, "run_times": {"this_property": ["Our DFT code, r²SCAN single point with Bader charges (44 atoms, 96 k-points): 22 s on 16 vCPUs (AMD EPYC)."]}}